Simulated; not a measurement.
{"formula": "Mg2TiPt9", "space_group": "P4/mmm", "property": "electric field gradients and quadrupole couplings", "method": {"name": "r²SCAN", "program": "dft", "known_error": "These runs use's own PAW data, which differ from the ground state's."}, "notes": ["The gradients are for atoms at rest. Vzz is the tensor's principal value of largest size. A coupling is the size of eQVzz/h, for the isotope's tabulated quadrupole moment Q (Stone, IAEA, INDC(NDS)-0833, 2021). A site's number counts its element's sites in the structure's order.", "Spin–orbit coupling is left out, which can move the gradients at and beside Pt. In our tests it moved some heavy elements' by next to nothing, and Bi's in Bi₂Se₃ by over half."], "caution": "Some of these results are doubtful; see the notes after them.", "structure": {"cell": {"a": 3.924, "c": 11.758}, "sites": [["Mg", "2g", 0, 0, 0.3351], ["Ti", "1a", 0, 0, 0], ["Pt", "1c", 0.5, 0.5, 0], ["Pt", "2e", 0, 0.5, 0.5], ["Pt", "2h", 0.5, 0.5, 0.3318], ["Pt", "4i", 0, 0.5, 0.1628]], "relaxed_in": "r²SCAN", "starting_structure": "a calculated one from the Alexandria database"}, "values": {"sites": {"Mg": {"Vzz_1e21_V_per_m2": 0.13, "asymmetry": 0.0, "isotope": "25Mg", "quadrupole_coupling_size_MHz": 0.644, "highest_NQR_line_MHz": 0.193}, "Ti": {"Vzz_1e21_V_per_m2": -0.35, "asymmetry": 0.0, "isotope": "49Ti", "quadrupole_coupling_size_MHz": 2.08, "highest_NQR_line_MHz": 0.446}, "Pt1": {"Vzz_1e21_V_per_m2": -8.87, "asymmetry": 0.0, "Vzz_axis": "along c"}, "Pt2": {"Vzz_1e21_V_per_m2": -5.91, "asymmetry": 0.63, "Vzz_axis": "at right angles to c"}, "Pt3": {"Vzz_1e21_V_per_m2": -5.14, "asymmetry": 0.0, "Vzz_axis": "along c"}, "Pt4": {"Vzz_1e21_V_per_m2": -6.96, "asymmetry": 0.05, "Vzz_axis": "at right angles to c"}}}, "ground_state": {"method": "r²SCAN", "program": "dft", "energy_above_hull_meV_per_atom": 4, "magnetic_order": "none"}, "notes_on_the_results": {"notes": ["At Pt2, a coarser mesh of k-points changes the gradient by 6%.", "By Löwdin's projections in the DFT code, Pt1's d orbitals hold 8.94 electrons, and dxy + dx²−y² − (dxz + dyz)/2 − dz² is +0.01, with z along the axis of Vzz; Pt2's d orbitals hold 9.09 electrons, and dxy + dx²−y² − (dxz + dyz)/2 − dz² is +0.15, with z along the axis of Vzz; Pt4's d orbitals hold 9.00 electrons, and dxy + dx²−y² − (dxz + dyz)/2 − dz² is +0.08, with z along the axis of Vzz. These counts move charge from anions to cations, so they compare only between sites with like neighbours, and to about 0.03 electron. A positive imbalance makes Vzz more positive, but uneven p orbitals, which aren't counted, often outweigh it.", "The gradient at Pt1, Pt2, Pt3 and Pt4 is what is left of large parts that cancel.", "At Mg and Ti, a coarser mesh of k-points may change the gradient by up to a quarter, or by 0.04 × 10²¹ V/m² where it is small.", "We haven't compared a gradient at Pt1, Pt2, Pt3 and Pt4 with measurement, so the known error doesn't cover it."]}, "run_times": {"this_property": ["r²SCAN single point with electric field gradients (12 atoms, 1,014 k-points): 48 s on 4 vCPUs (Intel Xeon).", "r²SCAN single point with electric field gradients on a coarser k-mesh as a check (12 atoms, 486 k-points): 18 s on 4 vCPUs (Intel Xeon).", "r²SCAN single point (12 atoms, 486 k-points): 39 s on 4 vCPUs (AMD EPYC).", "Together these used 7.0 vCPU-minutes."]}}